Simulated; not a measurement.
{"formula": "BaAu3Al", "space_group": "Immm", "property": "Bader charges", "method": {"name": "r²SCAN, with Bader's analysis of the density", "program": "our DFT code", "known_error": "In our tests on over 100 crystals, our DFT code's and VASP's mean charges of an element differed by 0.01 e in the median, and by about 0.3 e at most, in perchlorates, where our DFT code's match a calculation with all the electrons."}, "notes": ["Sites are numbered by element in the order of the structure's list, and are given only where an element's atoms differ by 0.05 e or more.", "A Bader charge is not an oxidation state: in a salt it's usually smaller, and in an alloy it also counts how the atoms share the space.", "Our own script averages the atoms' charges, and gives any maximum of the density on a bond between two like atoms of a non-metal or metalloid to those atoms.", "Electrons between the atoms, as in an electride, count as an atom's unless the density has a maximum there.", "The values leave out spin–orbit coupling."], "structure": {"cell": {"a": 6.932, "b": 8.216, "c": 8.633}, "sites": [["Ba", "4i", 0, 0, 0.2712], ["Au", "4j", 0.5, 0, 0.2482], ["Au", "8n", 0.3006, 0.1776, 0], ["Al", "4g", 0, 0.3374, 0]], "relaxed_in": "r²SCAN", "starting_structure": "a calculated one from the Alexandria database"}, "values": {"mean_charges_e": {"Ba": 1.4, "Au": -1.09, "Al": 1.87}, "charges_of_unlike_sites_e": {"Au1": -1.21, "Au2": -1.02}, "mean_basin_volumes_Å3": {"Ba": 26.7, "Au": 29.5, "Al": 7.9}}, "ground_state": {"method": "r²SCAN", "program": "our DFT code", "energy_above_hull_meV_per_atom": 61, "magnetic_order": "none"}, "run_times": {"this_property": ["Our DFT code, r²SCAN single point with Bader charges (10 atoms, 7×7×7 k-mesh): 40 s on 4 vCPUs (AMD EPYC)."]}}